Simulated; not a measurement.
{"formula": "BaYbSi4N7", "space_group": "P6_3mc", "property": "a calculation that gave no result", "of": {"calculation": "piezoelectricity"}, "method": {"name": "piezoelectricity, for the crystal as relaxed in r²SCAN", "program": "dft"}, "notes": ["Perturbation theory here doesn't take r²SCAN with spin. So this calculation moves atoms for the vibrations and the Born charges, and takes the electronic permittivity from HSE06, or failing that from PBEsol. It also repeats the whole in PBEsol, for comparison.", "The remaining notes are on the crystal's structure and ground state.", "r²SCAN binds trivalent Yb too weakly, by about 0.6 eV for each Yb atom beyond its usual error, and divalent YbCl₂ by 0.4, in our tests against measurement. It also puts Yb's filled 4f levels too high, which narrows the gap of a compound of divalent Yb or closes it.", "Beside the open 4f shell of trivalent Ce, Eu or Yb, the gap in r²SCAN usually opens at the 4f levels, and was 4 to 8 times too narrow in our tests on five oxides.", "r²SCAN can choose the wrong magnetic order, or give one to a crystal that really has none."], "structure": {"cell": {"a": 6.024, "c": 9.819}, "sites": [["Ba", "2b", "1/3", "2/3", 0], ["Yb", "2b", "1/3", "2/3", 0.3736], ["Si", "2a", 0, 0, 0.4508], ["Si", "6c", 0.1741, 0.8259, 0.6837], ["N", "2a", 0, 0, 0.2596], ["N", "6c", 0.1536, 0.8464, 0.5104], ["N", "6c", 0.4885, 0.5115, 0.7372]], "relaxed_in": "r²SCAN", "starting_structure": "a calculated one from the Materials Project"}, "ground_state": {"method": "r²SCAN", "program": "dft", "energy_above_hull_meV_per_atom": 0, "magnetic_order": "ferromagnetic", "kind_of_order_is_decided_in_this_method": false}, "notes_on_the_results": {"notes": ["The electrons did not reach self-consistency."]}, "run_times": {"this_calculation": ["r²SCAN finite-difference Γ-point phonons with their ground state (26 atoms, 120 k-points, spin-polarised): 78 min on 16 vCPUs (Intel Xeon).", "r²SCAN single point with Berry-phase polarisation, 52 runs (26 atoms, spin-polarised): from 2.5 min (144 k-points) to 30 min (320 k-points) on 16 vCPUs, summing to 12 h.", "HSE06 single point (26 atoms, 32 k-points, spin-polarised): 22 min on 16 vCPUs (Intel Xeon).", "HSE06 DFPT permittivity and Born charges with their ground state (26 atoms, 32 k-points, spin-polarised): 46 min on 32 vCPUs (Intel Xeon).", "r²SCAN single point with Berry-phase polarisation, with its SCF unconverged, 4 runs (26 atoms, 320 k-points, spin-polarised): 9.8 to 27 min each on 16 vCPUs (Intel Xeon), summing to 64 min.", "Together these used 259 vCPU-hours."]}}